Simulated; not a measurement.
{"formula": "C35H27N3O2", "space_group": "C2", "property": "spin–orbit splittings at the band edges", "method": {"name": "r²SCAN with spin–orbit coupling", "program": "dft", "known_error": "In our tests on 11 semiconductors with no atom heavier than tellurium, r²SCAN's split-off energies were typically 5% under the measured ones (in Carrier and Wei, arXiv:cond-mat/0403409), while its gaps are usually too narrow, and its spin splittings have had only one test against measurement (Sakano et al., arXiv:1205.3005)."}, "notes": ["The bands, and so the gap, were made self-consistent with spin–orbit coupling, with no atom moved.", "Coordinates of k are in the reciprocal axes of the conventional cell.", "The remaining notes are on the crystal's structure and ground state.", "In a crystal of molecules, the gap in r²SCAN+rVV10 was typically 35 to 45% narrower than by G₀W₀ in our tests."], "structure": {"cell": {"a": 19.157, "b": 6.472, "c": 13.752, "beta": 130.62}, "sites": [["C", "2a", 0, 0, 0], ["C", "4c", 0.0041, 0.6743, 0.921], ["C", "4c", 0.0059, 0.8902, 0.919], ["C", "4c", -0.0034, 0.5553, 0.1708], ["C", "4c", 0.0057, 0.3172, 0.2931], ["C", "4c", 0.016, 0.5359, 0.3491], ["C", "4c", 0.0767, 0.0404, 0.6867], ["C", "4c", 0.0808, 0.2076, 0.754], ["C", "4c", 0.1129, 0.5858, 0.4685], ["C", "4c", 0.1584, 0.4536, 0.5741], ["C", "4c", 0.157, 0.9458, 0.7272], ["C", "4c", 0.1588, 0.7588, 0.4742], ["C", "4c", 0.1664, 0.2792, 0.8624], ["C", "4c", 0.2053, 0.1649, 0.3122], ["C", "4c", 0.2491, 0.4925, 0.6828], ["C", "4c", 0.2422, 0.0184, 0.8352], ["C", "4c", 0.2466, 0.1857, 0.9028], ["C", "4c", 0.2492, 0.7982, 0.5836], ["H", "2a", 0, 0.1679, 0], ["H", "4c", 0.0111, 0.9702, 0.8549], ["H", "4c", 0.01, -0.0169, 0.6028], ["H", "4c", 0.0333, 0.5594, 0.6366], ["H", "4c", 0.0653, 0.2214, 0.365], ["H", "4c", 0.1239, 0.3177, 0.5717], ["H", "4c", 0.1245, 0.8611, 0.3925], ["H", "4c", 0.1534, 0.815, 0.6749], ["H", "4c", 0.1346, 0.1969, 0.2282], ["H", "4c", 0.1706, 0.4086, 0.916], ["H", "4c", 0.1876, 0.7448, 0.0127], ["H", "4c", 0.1952, 0.4442, 0.1333], ["H", "4c", 0.2162, 0.4339, 0.4132], ["H", "4c", 0.2162, 0.8877, 0.2364], ["O", "4c", 0.0108, 0.6712, 0.7537], ["N", "2a", 0, 0.5665, 0], ["N", "4c", 0.006, 0.3606, 0.1885]], "relaxed_in": "r²SCAN+rVV10", "starting_structure": "a measured one from the Crystallography Open Database"}, "values": {"r²SCAN_gap_without_the_coupling_eV": 3.4, "r²SCAN_gap_with_the_coupling_eV": 3.4, "valence_top_at": "Γ", "conduction_bottom_at": "zone-boundary point k = (0, 0, 0.5)", "valence_spin_splitting_meV": 0, "valence_spin_splitting_coefficient_α_eV_Å": "under 0.05", "conduction_spin_splitting_meV": 0, "conduction_spin_splitting_coefficient_α_eV_Å": "under 0.05"}, "ground_state": {"method": "r²SCAN+rVV10", "program": "dft", "energy_above_hull_meV_per_atom": 208, "magnetic_order": "none"}, "notes_on_the_results": {"notes": ["Without the coupling, neither edge is a threefold level that lies clear of the other bands, so no split-off energy is given.", "Spins at the valence edge: the band's two branches lie within 1 meV of each other. Near Γ they have no splitting that is linear in k, or one with a coefficient under 0.05 eV Å.", "Spins at the conduction edge: the band's two branches lie within 1 meV of each other. Near the zone-boundary point k = (0, 0, 0.5) they have no splitting that is linear in k, or one with a coefficient under 0.05 eV Å.", "The remaining notes are on the crystal's structure and ground state.", "Its volume ends 7% smaller than in the measured structure from which it began. The calculation leaves out thermal and zero-point expansion."]}, "run_times": {"this_property": ["r²SCAN single point, 2 runs (67 atoms): 10 s (24 k-points) and 47 s (72 k-points) on 16 vCPUs.", "r²SCAN single point with band energies, 2 runs (67 atoms, 24 k-points): 37 s (bands at 20 k-points) and 86 s (bands at 60 k-points) on 16 vCPUs (Intel Xeon).", "r²SCAN+SOC single point with band energies (67 atoms, 24 k-points, with a search for the band edges over many further k-points): 99 s on 16 vCPUs (AMD EPYC).", "Together these used 74 vCPU-minutes."]}}